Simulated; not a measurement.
{"formula": "YZnGa2Al", "space_group": "I-4m2", "property": "optical response and colour of a metal", "method": {"name": "r²SCAN", "program": "dft", "known_error": "In our tests on 21 metals, its reflectance near 633 nm missed the measured one by 4 percentage points in the median, but by 19 to 28 in copper, TiN and AuAl₂, and in an earlier test by 38 in VN."}, "notes": ["The spectrum is that of independent particles, without local fields or spin–orbit coupling. The free electrons' damping isn't calculated, but taken as 0.1 eV. The transitions between bands are smeared by 0.1 eV, and their lifetimes, which would smooth peaks and dips, are left out.", "A reflectance is a flat surface's at normal incidence, and the colour is that of its mirror reflection in daylight. They and ε are means over polarisations. The film is free-standing and has that mean ε, and the sunlight is AM1.5G. The sphere is far smaller than the wavelength, and a value for a range is a mean over photon energy.", "The lowest plasmon is taken as the first energy at which ε₁ rises through zero with an ε₂ under 2, or under 5 if that zero is sharp. The strongest peak of energy loss can lie far higher. Over 8 eV ε₁ often grazes zero, so the plasmon can be many eV wide, and another zero could have counted. Its energy hasn't been tested against measurement."], "values": {"unscreened_plasma_energy_of_free_electrons_eV": 4.41, "least_unscreened_plasma_energy_over_polarisations_eV": 4.18, "polarisation_of_plasmon_and_onset": "along c", "lowest_plasmon_eV": 14.25, "interband_onset_eV": null, "reflectance_percent": {"450 nm": 58, "550 nm": 56, "633 nm": 56, "650 nm": 57}, "permittivity_at_633_nm": {"ε1": 0.58, "ε2": 23}, "interband_ε2": {"0.5 eV": 63, "0.75 eV": 49, "1 eV": 31, "1.25 eV": 26, "1.5 eV": 31, "2 eV": 23, "3 eV": 18, "5 eV": 7.8}, "colour_CIELAB": {"L*": 80, "a*": 0, "b*": -2, "C*": 2}, "sunlight_absorbed_by_an_opaque_piece_percent": 40, "daylight_through_a_10_nm_film_percent": 18, "width_of_hyperbolic_range_eV": 0.0, "absorption_of_a_small_sphere_in_water_um2_per_um3": {"400 to 700 nm": 12, "700 to 1350 nm": 4.6}, "mean_interband_ε2_from_800_to_2500_nm": 38}, "structure": {"cell": {"a": 4.107, "c": 10.885}, "sites": [["Y", "2a", 0, 0, 0], ["Zn", "2c", 0, 0.5, 0.25], ["Ga", "4e", 0, 0, 0.3891], ["Al", "2d", 0, 0.5, 0.75]], "relaxed_in": "r²SCAN", "starting_structure": "a calculated one from the Alexandria database"}, "ground_state": {"method": "r²SCAN", "program": "dft", "energy_above_hull_meV_per_atom": 16, "magnetic_order": "none"}, "notes_on_the_results": {"notes": ["The free electrons' plasma energy is 4.41 eV (4.2 across c and 4.8 along c). The plasmon is given for light polarised along c, where the crystal conducts best. That polarisation's ε₁ first rises through zero at 1.22 eV, but with an ε₂ of 21 that is too damped to count as a plasmon. The lowest zero that is sharp, or has little loss, is the plasmon at 14.25 eV.", "For light polarised along c, the ε₂ of the transitions between bands is already over 1 at 0.3 eV, the lowest energy that is looked at, so no onset is given. A clear window, in which it stays under 1 just above the plasmon, is looked for only where the plasmon lies under 5 eV.", "At 633 nm, by axis, ε is −0.59 + 23i across c and 2.9 + 23i along c. Depending on the polarisation, it reflects 57% across c and 54% along c, a contrast of 2 points by the unrounded values.", "The absorption of a small sphere of it in water has no strong, clear peak between 0.5 and 5 eV, but rises to 53 μm² per μm³ by 5 eV. The sphere's plasmon needs ε₁ near −3.5 and a small ε₂.", "From 1.81 eV to 1.99 eV, ε₁ is negative for one polarisation and positive for another, and that is the widest of several such stretches. But to count as hyperbolic it has to be larger in size than ε₂ in both, and no such range is 0.05 eV wide. Within that stretch it comes nearest at 1.89 eV, where ε is −1.7 + 24i across c and 1.6 + 23i along c."]}, "run_times": {"this_property": ["r²SCAN single point with independent-particle optics (5 atoms, 800 k-points, 400-point k-mesh for the optics, 60 bands, k·p interpolation between the k-points): 43 s on 4 vCPUs (AMD EPYC)."]}}